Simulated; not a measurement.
{"formula": "In(OH)3", "space_group": "R-3", "property": "relaxed structure and ground state", "method": {"name": "RPBE", "program": "dft", "in_general": "The crystal is relaxed with density functional theory in a plane-wave PAW code, using RPBE, a GGA functional, with spin. DFT starts from a learned potential's guess (PET-MAD or PET-OMat) where that lies near the starting structure, and from the starting structure too where the guess goes far. A few collinear magnetic orders are tried wherever a moment survives, and the relaxation keeps the starting symmetry unless such an order lowers it. All this is at 0 K, for perfectly ordered crystals, without zero-point energy, spin–orbit coupling, a Hubbard U or long-range dispersion forces.", "caveats": ["The real crystal is cubic, with each H in one of two places at random. This is an ordered model of it."]}, "structure": {"cell": {"a": 11.651, "c": 7.055}, "sites": [["In", "3a", 0, 0, 0], ["In", "9e", 0.5, 0, 0], ["O", "18f", 0.0097, 0.1632, 0.1756], ["O", "18f", 0.0517, 0.2711, 0.6004], ["H", "18f", 0.0193, 0.5972, 0.6557], ["H", "18f", 0.0682, 0.8799, 0.7391]], "relaxed_in": "RPBE", "starting_structure": "a calculated one from the Materials Project", "before_relaxation": {"space_group": "R-3", "cell": {"a": 11.299, "c": 6.842}, "sites": [["In", "3a", 0, 0, 0], ["In", "9e", 0.5, 0, 0], ["O", "18f", 0.0059, 0.1628, 0.1761], ["O", "18f", 0.0541, 0.2744, 0.6059], ["H", "18f", 0.0256, 0.6002, 0.6485], ["H", "18f", 0.0758, 0.8808, 0.7379]]}}, "values": {"volume_Å3_per_atom": 9.87, "density_g_per_cm3": 3.98, "formation_energy_eV_per_atom": -1.111, "band_gap_eV": 2.77, "least_direct_gap_eV": 2.8, "magnetic_order": "none"}, "notes_on_the_results": {"notes": ["Relaxed In(OH)₃: space group R-3, 28 atoms in the primitive cell, 9.87 Å³ per atom, 3.98 g/cm³", "Neighbours: In1 has 6 O at 2.22 Å [InO₆ octahedron]. In2 has 6 O (4 at 2.21 and 2 at 2.25 Å) [InO₆ octahedron]. O1 has 1 H at 0.99 Å and 2 In at 2.21 and 2.22 Å (In–O–In 135°). O2 has 1 H at 0.99 Å and 2 In at 2.21 and 2.25 Å (In–O–In 134°). H1 has 1 O at 0.99 Å, and faces 1 O at 1.99 Å (O–H···O 176°). H2 has 1 O at 0.99 Å, and faces 1 O at 1.81 Å (O–H···O 173°).", "Formation energy: −1.111 eV per atom, from tetragonal In (space group I4/mmm), O₂ molecules and H₂ molecules.", "Magnetism: no moments survive from a start with parallel spins.", "Band gap (RPBE): 2.77 eV, indirect, from the zone-boundary point k = (0, 1, 0.5) to Γ. The least direct gap is 2.80 eV, at Γ. Here k is in the reciprocal axes of the conventional cell."]}, "run_times": {"this_calculation": ["The learned potential PET-MAD, first guess at the structure, which DFT may not use (28 atoms): 15 s on 4 vCPUs (AMD EPYC).", "RPBE single point, 2 runs (28 atoms): 8 s (32 k-points, spin-polarised) and 15 s (175 k-points) on 4 vCPUs (AMD EPYC).", "RPBE relaxation (28 atoms, 32 k-points, 7 steps): 14 s on 4 vCPUs (AMD EPYC).", "RPBE single point with band energies, 2 runs (28 atoms, 32 k-points): 6 s (bands at 6 k-points) and 10 s (bands at 41 k-points) on 4 vCPUs (AMD EPYC).", "Together these used 4.5 vCPU-minutes."]}}